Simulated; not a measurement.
{"formula": "Fr2LiAcCl6", "space_group": "Fm-3m", "property": "band gap", "method": {"name": "HSE06, without phonons or spin–orbit coupling, but for the values that name the coupling", "program": "dft"}, "notes": ["The change that spin–orbit coupling makes to the gap is from HSE06 made self-consistent with it.", "The remaining notes are on the crystal's structure and ground state.", "Nearly all the compounds of Fr from which the hull is built are copies of like elements' compounds, so a missing competing phase is likelier than usual."], "structure": {"cell": {"a": 10.822}, "sites": [["Fr", "8c", 0.25, 0.25, 0.25], ["Li", "4a", 0, 0, 0], ["Ac", "4b", 0.5, 0.5, 0.5], ["Cl", "24e", 0.2369, 0, 0]], "relaxed_in": "r²SCAN+rVV10", "starting_structure": "a guess, made by putting other elements into another crystal's structure, with its cell estimated from like compounds, by learned potentials and a fit to DFT's volumes"}, "values": {"band_gap_eV": 6.39, "gap_type": "direct", "valence_top_at": "Γ", "conduction_bottom_at": "Γ", "least_direct_gap_eV": 6.39, "band_gap_with_spin_orbit_eV": 6.37, "least_direct_gap_with_spin_orbit_eV": 6.37}, "ground_state": {"method": "r²SCAN+rVV10", "program": "dft", "energy_above_hull_meV_per_atom": 27, "band_gap_eV": 5.71, "band_gap_with_spin_orbit_eV": 5.7, "magnetic_order": "none"}, "notes_on_the_results": {"on_the_method": {"known_error": "In our tests on 19 halides to which it gave over 6 eV, HSE06 was 2 eV narrower than the measured gap on average."}}, "run_times": {"this_property": ["HSE06 single point with band energies (10 atoms, 16 k-points, bands at 2 k-points): 19 s on 16 vCPUs (Intel Xeon).", "HSE06 single point (10 atoms, 16 k-points): 11 s on 16 vCPUs (Intel Xeon).", "HSE06+SOC single point (10 atoms, 16 k-points): 3.5 min on 32 vCPUs (Intel Xeon).", "Together these used 2.0 vCPU-hours."]}}